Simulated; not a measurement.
{"formula": "CsLaCuCl5", "space_group": "C2/c", "property": "spin–orbit splittings at the band edges", "method": {"name": "r²SCAN with spin–orbit coupling", "program": "dft", "known_error": "In our tests on 11 semiconductors with no atom heavier than tellurium, r²SCAN's split-off energies were typically 5% under the measured ones (in Carrier and Wei, arXiv:cond-mat/0403409), while its gaps are usually too narrow, and its spin splittings have had only one test against measurement (Sakano et al., arXiv:1205.3005)."}, "notes": ["The bands, and so the gap, were made self-consistent with spin–orbit coupling, with no atom moved.", "The crystal has an inversion, which with time reversal keeps every level twofold, so no band's spins are split.", "The remaining notes are on the crystal's structure and ground state.", "r²SCAN binds monovalent Cu in halides too weakly against divalent Cu and the metal, by 0.3 to 0.5 eV for each Cu atom in our tests against measurement. So it makes the real CuCl, CuBr and CuI unstable, and halides with less Cu too stable.", "r²SCAN+rVV10 puts Cu's and Ag's filled d levels too high, so such a compound's gap is typically 1 to 2 eV too narrow, and can close."], "values": {"r²SCAN_gap_without_the_coupling_eV": 2.49, "r²SCAN_gap_with_the_coupling_eV": 2.35, "valence_top_at": "Γ", "conduction_bottom_at": "Γ", "valence_spin_splitting_meV": 0, "valence_spin_splitting_coefficient_α_eV_Å": 0, "conduction_spin_splitting_meV": 0, "conduction_spin_splitting_coefficient_α_eV_Å": 0}, "structure": {"cell": {"a": 8.931, "b": 12.105, "c": 10.185, "beta": 110.52}, "sites": [["Cs", "4e", 0, 0.3608, 0.25], ["La", "4a", 0, 0, 0], ["Cu", "4e", 0, 0.6878, 0.25], ["Cl", "4e", 0, 0.0879, 0.25], ["Cl", "8f", 0.1081, 0.2071, 0.6146], ["Cl", "8f", 0.1897, 0.4145, 0.9269]], "relaxed_in": "r²SCAN+rVV10", "starting_structure": "a calculated one from the Alexandria database"}, "ground_state": {"method": "r²SCAN+rVV10", "program": "dft", "energy_above_hull_meV_per_atom": 107, "magnetic_order": "none"}, "notes_on_the_results": {"notes": ["Without the coupling, neither edge is a threefold level that lies clear of the other bands, so no split-off energy is given."]}, "run_times": {"this_property": ["r²SCAN single point (16 atoms, 3×3×3 k-mesh): 20 s on 4 vCPUs (Intel Xeon).", "r²SCAN single point (16 atoms, 84 k-points): 13 s on 16 vCPUs (Intel Xeon).", "r²SCAN single point with band energies, 2 runs (16 atoms, 3×3×3 k-mesh): 17 s (bands at 55 k-points) and 18 s (bands at 42 k-points) on 16 vCPUs (Intel Xeon).", "r²SCAN+SOC single point with band energies (16 atoms, 3×3×3 k-mesh, with a search for the band edges over many further k-points): 32 s on 16 vCPUs (Intel Xeon).", "Together these used 23 vCPU-minutes."]}}